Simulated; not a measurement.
{"formula": "C16H26Cl2N4O4Pt", "space_group": "P-1", "property": "spin–orbit splittings at the band edges", "method": {"name": "r²SCAN with spin–orbit coupling", "program": "dft", "known_error": "In our tests on 11 semiconductors with no atom heavier than tellurium, r²SCAN's split-off energies were typically 5% under the measured ones (in Carrier and Wei, arXiv:cond-mat/0403409), while its gaps are usually too narrow, and its spin splittings have had only one test against measurement (Sakano et al., arXiv:1205.3005)."}, "notes": ["The bands, and so the gap, were made self-consistent with spin–orbit coupling, with no atom moved.", "The crystal has an inversion, which with time reversal keeps every level twofold, so no band's spins are split.", "Coordinates of k are in the reciprocal axes of the conventional cell."], "caution": "The crystal's structure or ground state is in some doubt; see the notes after the results.", "values": {"r²SCAN_gap_without_the_coupling_eV": 1.93, "r²SCAN_gap_with_the_coupling_eV": 1.96, "valence_top_at": "zone-boundary point k = (0, 0, 0.5)", "conduction_bottom_at": "Γ", "valence_spin_splitting_meV": 0, "valence_spin_splitting_coefficient_α_eV_Å": 0, "conduction_spin_splitting_meV": 0, "conduction_spin_splitting_coefficient_α_eV_Å": 0}, "structure": {"cell": {"a": 7.626, "b": 8.04, "c": 9.47, "alpha": 65.75, "beta": 86.67, "gamma": 65.4}, "sites": [["N", "2i", 0.012, 0.2666, 0.9135], ["N", "2i", 0.2856, 0.8062, 0.0646], ["H", "2i", -0.0029, 0.3947, 0.4043], ["H", "2i", 0.0486, 0.3579, 0.1639], ["H", "2i", 0.1744, 0.1492, 0.4477], ["H", "2i", 0.2353, 0.5072, 0.4361], ["H", "2i", 0.2861, 0.1387, 0.9526], ["H", "2i", 0.2584, 0.2912, 0.6017], ["H", "2i", 0.2518, 0.7076, 0.6188], ["H", "2i", 0.3032, 0.2599, 0.2028], ["H", "2i", 0.3771, 0.4807, 0.882], ["H", "2i", 0.4172, 0.8312, 0.4137], ["H", "2i", 0.4448, 0.4921, 0.6156], ["H", "2i", 0.4526, 0.6742, 0.84], ["H", "2i", 0.4689, 0.8815, 0.565], ["Pt", "1a", 0, 0, 0], ["C", "2i", 0.1476, 0.3081, 0.3931], ["C", "2i", 0.1533, 0.5734, 0.1397], ["C", "2i", 0.1653, 0.366, 0.2182], ["C", "2i", 0.2823, 0.344, 0.479], ["C", "2i", 0.3241, 0.6132, 0.1278], ["C", "2i", 0.4105, 0.6226, 0.6407], ["C", "2i", 0.4723, 0.5463, 0.8156], ["C", "2i", 0.5014, 0.241, 0.4694], ["O", "2i", 0.1826, 0.2824, 0.9028], ["O", "2i", 0.4098, 0.8789, 0.0408], ["Cl", "2i", 0.0181, 0.0072, 0.7513]], "relaxed_in": "r²SCAN+rVV10", "starting_structure": "a measured one from the Crystallography Open Database"}, "ground_state": {"method": "r²SCAN+rVV10", "program": "dft", "energy_above_hull_meV_per_atom": 294, "magnetic_order": "none"}, "notes_on_the_results": {"notes": ["Without the coupling, neither edge is a threefold level that lies clear of the other bands, so no split-off energy is given.", "The remaining notes are on the crystal's structure and ground state.", "In our tests on crystals of molecules, so narrow a gap in r²SCAN+rVV10 was typically 25 to 40% narrower than HSE06's."]}, "run_times": {"this_property": ["r²SCAN single point, 2 runs (53 atoms): 10 s (3×3×3 k-mesh) and 30 s (80 k-points) on 16 vCPUs (Intel Xeon).", "r²SCAN single point with band energies, 2 runs (53 atoms, 3×3×3 k-mesh): 34 s (bands at 106 k-points) and 35 s (bands at 37 k-points) on 16 vCPUs (Intel Xeon).", "r²SCAN+SOC single point with band energies (53 atoms, 3×3×3 k-mesh, with a search for the band edges over many further k-points): 20 s on 16 vCPUs (Intel Xeon).", "Together these used 34 vCPU-minutes."]}}